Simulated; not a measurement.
{"material": "amorphous Si₈₂C₁₃H₅ at 2.336 g/cm³", "family": "covalent amorphous films", "design": {"base": "Si", "second": "H", "second_percent": 5, "third": "C", "third_percent": 13, "fourth": null, "fourth_percent": 0, "packing": 99}, "nominal_atomic_percent": {"C": 13.0, "H": 5.0, "Si": 82.0}, "method": "One cell of this glass, which learned potentials quenched from the melt and DFT then relaxed. One cell's values scatter about the glass's. Springs hindered gas molecules from forming while it was hot, and where there is Si they also hinder any O from bonding to C or H. The density is an input. So fast a quench leaves far more dangling bonds than a real film has, and the composition may really crystallise or unmix. VASP then calculated the cells in r²SCAN+rVV10 at one k-point, without spin. A cell counts as relaxed if no force is over 0.15 eV/Å. A learned potential proposes how the ions follow a strain or a field, and directions in which it slides are pinned. That can leave one cell's modulus a fifth too high. The moduli are Voigt's averages, an upper bound. Neighbours are counted within 0.4 Å of the sum of their covalent radii but not across four-membered rings, and their means are over the atoms other than hydrogen. The mean bond length averages each kind of bond's median, and leaves out bonds to hydrogen. The formation energy is from the elements' crystals and molecules, whose runs had their own cutoff and k-meshes, with no correction. The electrons' responses are plain r²SCAN's. The spectrum is of independent electrons on a finer mesh, with the empty bands raised by HSE06's shift. The index is at 633 nm, from ε∞ in a finite field, with that spectrum's dispersion. A defect's absorption can pull a cell's index below √ε∞.", "check_against_measurements": {"summary": "Against measurements on deposited films, at their measured densities, this method's mean error, and its root-mean-square error in a change, were: Young's modulus 15% high and 31% (9 cases, and 4 with no value); index 31% high and 76% (10 cases, and 7 with no value); dielectric constant κ 4% low and 23% (13 cases, and 1 with no value). Over amorphous materials of all sorts, they were 1% high and 2% for 50 bond lengths, and 1% high and 13% for 53 coordination numbers. The index did no better than predicting no change. No formation energy or thermal conductivity was compared.", "properties": {"Young's modulus": {"bar": "missed, with an error in a change of 31%, against a bar of 22% and 143% for predicting no change", "least_change_taken_as_resolved": "37%"}, "dielectric constant κ": {"bar": "missed, with an error in a change of 23%, against a bar of 15% and 40% for predicting no change", "least_change_taken_as_resolved": "27%"}, "mean bond length": {"bar": "missed, with an error in a change of 2.7% among films, against a bar of 2% and 22% for predicting no change", "least_change_taken_as_resolved": "4%"}, "mean coordination number": {"bar": "missed, with an error in a change of 13% (15% among films), against a bar of 10% and 69% for predicting no change", "least_change_taken_as_resolved": "17%"}}, "failed": {"refractive index": "an error in a change of 76%, against a bar of 3.5% and 18% for predicting no change"}}, "atoms_in_the_cell": {"C": 14, "H": 4, "Si": 84}, "density_g_per_cm3": 2.336, "youngs_modulus_gpa": 138.686, "mean_coordination": 3.959, "mean_bond_length_angstrom": 2.25, "formation_energy_ev_per_atom": 0.213, "pressure_gpa": -3.669, "static_dielectric_constant": 15.352, "refractive_index": 4.103, "bulk_modulus_gpa": 75.517, "shear_modulus_gpa": 58.08, "electronic_dielectric_constant": 13.667, "hse06_gap_between_levels_at_gamma_ev": 0.828, "failures": [], "structure_from_the_learned_potential": {"cubic_cell_side_angstrom": 12.163, "positions_angstrom": {"C": [[8.34, 3.797, 6.021], [8.27, 10.717, 4.76], [6.095, 3.469, 3.777], [11.784, 5.606, 2.257], [7.738, 0.955, 6.891], [8.885, 4.555, 3.175], [8.389, 1.486, 3.964], [11.049, 11.72, 4.023], [10.678, 1.71, 6.134], [5.558, 0.437, 4.724], [5.284, 2.984, 6.626], [3.283, 2.233, 4.135], [11.194, 4.651, 5.256], [10.958, 2.512, 2.893]], "H": [[5.024, 1.215, 0.244], [0.572, 1.57, 8.012], [8.058, 8.21, 5.785], [1.734, 11.006, 0.986]], "Si": [[6.662, 6.088, 7.831], [6.295, 9.977, 7.685], [12.116, 3.971, 10.73], [2.223, 0.909, 5.159], [8.545, 7.814, 2.29], [9.095, 4.515, 10.247], [10.528, 10.67, 7.475], [7.465, 10.762, 11.554], [4.74, 4.897, 6.796], [3.831, 1.635, 2.355], [10.506, 6.312, 5.939], [6.553, 0.129, 8.113], [2.351, 5.429, 6.876], [11.317, 6.769, 8.056], [2.288, 11.385, 10.159], [9.568, 0.713, 7.402], [7.452, 0.304, 5.092], [10.188, 3.532, 6.437], [6.998, 11.383, 1.632], [3.611, 5.942, 1.537], [1.218, 12.007, 0.005], [11.248, 9.294, 10.303], [0.413, 7.872, 11.759], [7.813, 6.067, 3.668], [9.49, 0.918, 9.813], [7.159, 2.814, 7.109], [4.11, 9.811, 6.785], [4.157, 12.027, 5.974], [2.17, 6.641, 4.776], [8.731, 4.336, 1.308], [7.879, 1.314, 2.116], [10.227, 2.676, 11.154], [3.957, 9.045, 11.098], [2.453, 7.261, 10.556], [9.816, 8.576, 8.584], [5.021, 8.693, 4.906], [1.546, 5.555, 2.785], [0.573, 1.998, 2.645], [5.567, 5.224, 3.193], [6.385, 8.711, 10.923], [4.496, 6.392, 4.915], [4.487, 8.184, 1.185], [11.026, 0.025, 0.542], [9.838, 11.065, 11.074], [4.036, 9.665, 2.994], [0.412, 1.845, 6.552], [5.933, 2.787, 2.028], [1.535, 7.087, 8.336], [7.201, 9.42, 5.589], [2.03, 1.862, 0.813], [5.281, 1.761, 11.036], [9.289, 6.072, 12.026], [11.0, 8.237, 4.735], [7.345, 8.211, 8.84], [10.661, 10.823, 2.359], [10.165, 10.461, 5.158], [7.937, 3.304, 4.239], [8.441, 10.134, 2.925], [10.96, 7.356, 2.568], [5.057, 11.839, 2.969], [1.114, 8.681, 5.139], [10.768, 4.359, 3.392], [7.175, 0.565, 10.292], [0.745, 11.997, 3.702], [0.506, 10.483, 8.741], [3.343, 1.401, 9.713], [2.154, 3.179, 11.005], [10.265, 1.295, 4.255], [6.518, 4.798, 0.748], [5.035, 2.362, 4.838], [1.867, 9.171, 7.308], [0.096, 9.048, 1.684], [1.687, 9.891, 3.219], [10.854, 4.573, 8.711], [3.426, 5.17, 11.401], [4.584, 1.468, 7.664], [5.538, 4.11, 10.894], [6.811, 7.31, 0.644], [1.895, 3.466, 3.865], [9.942, 2.109, 1.286], [8.173, 5.706, 6.031], [0.773, 4.035, 5.827], [11.598, 5.756, 0.271], [7.111, 4.198, 9.128]]}}, "structure_relaxed_by_dft": {"cubic_cell_side_angstrom": 12.163, "positions_angstrom": {"C": [[8.36, 3.8, 6.017], [8.282, 10.723, 4.783], [6.092, 3.488, 3.808], [11.789, 5.6, 2.247], [7.735, 0.969, 6.894], [8.889, 4.553, 3.15], [8.377, 1.485, 3.952], [11.046, 11.706, 3.99], [10.684, 1.682, 6.119], [5.551, 0.437, 4.731], [5.284, 2.993, 6.655], [3.277, 2.232, 4.148], [11.208, 4.647, 5.251], [10.949, 2.511, 2.876]], "H": [[5.081, 1.273, 0.272], [0.584, 1.489, 8.008], [8.054, 8.219, 5.804], [1.664, 10.985, 1.006]], "Si": [[6.667, 6.094, 7.816], [6.283, 9.991, 7.691], [12.151, 3.933, 10.715], [2.219, 0.87, 5.153], [8.499, 7.815, 2.291], [9.111, 4.505, 10.263], [10.525, 10.654, 7.489], [7.472, 10.755, 11.569], [4.7, 4.923, 6.817], [3.835, 1.634, 2.357], [10.528, 6.321, 5.929], [6.566, 0.136, 8.137], [2.297, 5.443, 6.877], [11.293, 6.756, 8.059], [2.304, 11.376, 10.207], [9.564, 0.701, 7.39], [7.44, 0.313, 5.096], [10.202, 3.508, 6.423], [6.999, 11.388, 1.64], [3.561, 5.953, 1.53], [1.211, 12.026, 0.035], [11.279, 9.246, 10.329], [0.46, 7.851, 11.773], [7.793, 6.055, 3.662], [9.539, 0.886, 9.797], [7.172, 2.83, 7.108], [4.101, 9.811, 6.774], [4.154, 12.034, 5.992], [2.176, 6.657, 4.799], [8.714, 4.424, 1.263], [7.872, 1.333, 2.102], [10.26, 2.659, 11.136], [3.944, 9.064, 11.056], [2.455, 7.261, 10.519], [9.806, 8.571, 8.617], [5.026, 8.699, 4.896], [1.537, 5.563, 2.809], [0.57, 2.01, 2.633], [5.537, 5.239, 3.195], [6.397, 8.717, 10.919], [4.505, 6.399, 4.913], [4.411, 8.21, 1.177], [11.006, 0.021, 0.507], [9.834, 11.019, 11.058], [4.009, 9.67, 2.994], [0.424, 1.811, 6.555], [5.934, 2.812, 2.043], [1.506, 7.098, 8.33], [7.195, 9.43, 5.602], [2.028, 1.891, 0.816], [5.334, 1.78, 11.046], [9.404, 6.087, 11.976], [10.975, 8.245, 4.719], [7.343, 8.212, 8.843], [10.652, 10.809, 2.325], [10.179, 10.462, 5.168], [7.941, 3.31, 4.235], [8.432, 10.12, 2.938], [10.941, 7.355, 2.543], [5.036, 11.835, 2.969], [1.093, 8.693, 5.129], [10.769, 4.362, 3.385], [7.221, 0.565, 10.316], [0.752, 12.01, 3.677], [0.513, 10.446, 8.763], [3.39, 1.389, 9.748], [2.189, 3.168, 10.985], [10.256, 1.281, 4.235], [6.481, 4.809, 0.756], [5.026, 2.379, 4.86], [1.859, 9.171, 7.296], [0.105, 9.034, 1.682], [1.677, 9.894, 3.22], [10.864, 4.545, 8.711], [3.426, 5.178, 11.369], [4.601, 1.453, 7.684], [5.56, 4.129, 10.886], [6.692, 7.364, 0.705], [1.879, 3.462, 3.878], [9.934, 2.121, 1.275], [8.183, 5.711, 6.02], [0.776, 4.005, 5.846], [11.67, 5.723, 0.243], [7.137, 4.209, 9.131]]}}, "run_times": ["melt and quenches on learned NEPs in LAMMPS, and an anneal on PET-MAD-S 1.6, 6 runs (102 to 108 atoms): 5,771 to 8,025 s each on 4 vCPUs (AMD EPYC).", "r²SCAN+rVV10 relaxation in VASP, 6 runs (102 to 108 atoms): 440 to 1,539 s each on 16 vCPUs (AMD EPYC).", "r²SCAN response to a field in VASP, 2 runs (102 to 104 atoms): 1,753 to 2,241 s each on 16 vCPUs (AMD EPYC).", "r²SCAN+rVV10 force constants in VASP, 2 runs (102 to 104 atoms): 804 to 1,082 s each on 16 vCPUs (AMD EPYC).", "r²SCAN+rVV10 elastic constants in VASP, 6 runs (102 to 108 atoms): 709 to 1,501 s each on 16 vCPUs (AMD EPYC, Intel Xeon).", "HSE06 levels in VASP, 4 runs (102 to 104 atoms): 110 to 150 s each on 16 vCPUs (AMD EPYC).", "r²SCAN optical spectrum in VASP, 4 runs (102 to 104 atoms): 602 to 1,477 s each on 16 vCPUs (AMD EPYC).", "r²SCAN response to a field in VASP, with no result, 2 runs: 87 to 91 s each on 16 vCPUs (AMD EPYC)."]}